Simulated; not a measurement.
{"series": "on α-cristobalite SiO₂(101) with 4.9 single silanols per nm²: MF₆ binds at O–H and loses F as HF", "what_changes": "the central atom M", "about": "These values are gathered from the members' own records, and the series may have further members that aren't given here. A pair of members is compared in the methods that have both. The methods disagree on it if two put it in opposite orders, each by more than any stated margin, and it's otherwise too close to tell if one is within that margin. Signs are counted likewise. A percentage is null where the mean size is within the margin. Agreement between methods doesn't show that they're right.", "quantities": [{"quantity": "the barrier from the lowest earlier minimum on the surface to the saddle, in eV", "methods_and_checks": [{"for": ["Re"], "about": "Plane-wave PAW DFT on slabs in the DFT code, with no zero-point terms. A learned potential proposed the structures, r²SCAN+rVV10 converged them, and any other method is a single point on those. This sort of step missed our check against measurements. Against 4 measured apparent activation energies, of silanes with silica's OH and of water with Al–CH₃, with zero-point terms added, r²SCAN+rVV10 was off by 0.27 eV on average (31% of their mean size), and too low in 2. On the same structures the error was 0.26 eV (30%) in HSE06-D3(BJ), 0.28 eV (33%) in rev-vdW-DF2, 0.48 eV (56%) in RPBE. Of 5 differences over 0.3 eV between those cases, r²SCAN+rVV10 had the right sign in 3, and was off by 0.45 eV (55%) on average. One reference was measured in supercritical CO₂, and one is our slope through two measured rates. No barrier of a metal precursor, or on a nitride, was checked. As a rough test of energies, one molecule's ligand exchanges in r²SCAN+rVV10 released this share of a whole cycle's measured heat, which includes the film's condensation: 72% for Al₂O₃. RPBE has no dispersion term, so can put a state that dispersion binds, as it does a large adsorbed molecule, far too high. The methods' agreement is therefore also counted without it. A value “on a cluster” is a hybrid's on the slab, corrected to the named method on a cluster that is cut from it, and so isn't independent of that hybrid's."}, {"for": ["W"], "about": "Plane-wave PAW DFT on slabs in the DFT code, with no zero-point terms. A learned potential proposed the structures, r²SCAN+rVV10 converged them, and any other method is a single point on those. This sort of step missed our check against measurements. Against 4 measured apparent activation energies, of silanes with silica's OH and of water with Al–CH₃, with zero-point terms added, r²SCAN+rVV10 was off by 0.27 eV on average (31% of their mean size), and too low in 2. On the same structures the error was 0.26 eV (30%) in HSE06-D3(BJ), 0.28 eV (33%) in rev-vdW-DF2, 0.48 eV (56%) in RPBE. Of 5 differences over 0.3 eV between those cases, r²SCAN+rVV10 had the right sign in 3, and was off by 0.45 eV (55%) on average. One reference was measured in supercritical CO₂, and one is our slope through two measured rates. No barrier of a metal precursor, or on a nitride, was checked. As a rough test of energies, one molecule's ligand exchanges in r²SCAN+rVV10 released this share of a whole cycle's measured heat, which includes the film's condensation: 72% for Al₂O₃. RPBE has no dispersion term, so can put a state that dispersion binds, as it does a large adsorbed molecule, far too high. The methods' agreement is therefore also counted without it."}], "members": [{"member": "Re", "r²SCAN+rVV10": 0.58, "HSE06-D3(BJ)": 0.68, "rev-vdW-DF2": 0.68, "RPBE": 1.17, "ωB97M-V on a cluster": 0.61}, {"member": "W", "r²SCAN+rVV10": 0.71, "HSE06-D3(BJ)": 0.83, "rev-vdW-DF2": 0.83, "RPBE": 1.29, "ωB97M-V": 0.81}], "agreement": {"margin": 0.03, "all methods but RPBE and ωB97M-V on a cluster": {"on_each_member's_sign": {"agree": 2, "disagree": 0}, "on_each_pair's_order": {"agree": 1, "disagree": 0}}, "all methods": {"on_each_member's_sign": {"agree": 2, "disagree": 0}, "on_each_pair's_order": {"agree": 1, "disagree": 0}}, "HSE06-D3(BJ) against r²SCAN+rVV10": {"on_each_member's_sign": {"agree": 2, "disagree": 0}, "on_each_pair's_order": {"agree": 1, "disagree": 0}, "mean_difference": 0.11, "mean_absolute_difference_as_percent_of_the_mean_size": 17.1, "mean_absolute_difference_in_changes_between_members_as_percent_of_their_mean_size": 15.4}, "rev-vdW-DF2 against r²SCAN+rVV10": {"on_each_member's_sign": {"agree": 2, "disagree": 0}, "on_each_pair's_order": {"agree": 1, "disagree": 0}, "mean_difference": 0.11, "mean_absolute_difference_as_percent_of_the_mean_size": 17.1, "mean_absolute_difference_in_changes_between_members_as_percent_of_their_mean_size": 15.4}, "RPBE against r²SCAN+rVV10": {"on_each_member's_sign": {"agree": 2, "disagree": 0}, "on_each_pair's_order": {"agree": 1, "disagree": 0}, "mean_difference": 0.585, "mean_absolute_difference_as_percent_of_the_mean_size": 90.7, "mean_absolute_difference_in_changes_between_members_as_percent_of_their_mean_size": 7.7}}}, {"quantity": "the largest rise on the whole way from the reactants to the products, any desorption included, in eV", "methods_and_checks": [{"for": ["Re"], "about": "Plane-wave PAW DFT on slabs in the DFT code, with no zero-point terms. A learned potential proposed the structures, r²SCAN+rVV10 converged them, and any other method is a single point on those. This sort of step missed our check against measurements. Against 4 measured apparent activation energies, of silanes with silica's OH and of water with Al–CH₃, with zero-point terms added, r²SCAN+rVV10 was off by 0.27 eV on average (31% of their mean size), and too low in 2. On the same structures the error was 0.26 eV (30%) in HSE06-D3(BJ), 0.28 eV (33%) in rev-vdW-DF2, 0.48 eV (56%) in RPBE. Of 5 differences over 0.3 eV between those cases, r²SCAN+rVV10 had the right sign in 3, and was off by 0.45 eV (55%) on average. One reference was measured in supercritical CO₂, and one is our slope through two measured rates. No barrier of a metal precursor, or on a nitride, was checked. As a rough test of energies, one molecule's ligand exchanges in r²SCAN+rVV10 released this share of a whole cycle's measured heat, which includes the film's condensation: 72% for Al₂O₃. RPBE has no dispersion term, so can put a state that dispersion binds, as it does a large adsorbed molecule, far too high. The methods' agreement is therefore also counted without it. A value “on a cluster” is a hybrid's on the slab, corrected to the named method on a cluster that is cut from it, and so isn't independent of that hybrid's."}, {"for": ["W"], "about": "Plane-wave PAW DFT on slabs in the DFT code, with no zero-point terms. A learned potential proposed the structures, r²SCAN+rVV10 converged them, and any other method is a single point on those. This sort of step missed our check against measurements. Against 4 measured apparent activation energies, of silanes with silica's OH and of water with Al–CH₃, with zero-point terms added, r²SCAN+rVV10 was off by 0.27 eV on average (31% of their mean size), and too low in 2. On the same structures the error was 0.26 eV (30%) in HSE06-D3(BJ), 0.28 eV (33%) in rev-vdW-DF2, 0.48 eV (56%) in RPBE. Of 5 differences over 0.3 eV between those cases, r²SCAN+rVV10 had the right sign in 3, and was off by 0.45 eV (55%) on average. One reference was measured in supercritical CO₂, and one is our slope through two measured rates. No barrier of a metal precursor, or on a nitride, was checked. As a rough test of energies, one molecule's ligand exchanges in r²SCAN+rVV10 released this share of a whole cycle's measured heat, which includes the film's condensation: 72% for Al₂O₃. RPBE has no dispersion term, so can put a state that dispersion binds, as it does a large adsorbed molecule, far too high. The methods' agreement is therefore also counted without it."}], "members": [{"member": "Re", "r²SCAN+rVV10": 0.58, "HSE06-D3(BJ)": 0.68, "rev-vdW-DF2": 0.68, "RPBE": 1.4, "ωB97M-V on a cluster": 0.61}, {"member": "W", "r²SCAN+rVV10": 0.71, "HSE06-D3(BJ)": 0.83, "rev-vdW-DF2": 0.83, "RPBE": 1.5, "ωB97M-V": 0.81}], "agreement": {"margin": 0.03, "all methods but RPBE and ωB97M-V on a cluster": {"on_each_member's_sign": {"agree": 2, "disagree": 0}, "on_each_pair's_order": {"agree": 1, "disagree": 0}}, "all methods": {"on_each_member's_sign": {"agree": 2, "disagree": 0}, "on_each_pair's_order": {"agree": 1, "disagree": 0}}, "HSE06-D3(BJ) against r²SCAN+rVV10": {"on_each_member's_sign": {"agree": 2, "disagree": 0}, "on_each_pair's_order": {"agree": 1, "disagree": 0}, "mean_difference": 0.11, "mean_absolute_difference_as_percent_of_the_mean_size": 17.1, "mean_absolute_difference_in_changes_between_members_as_percent_of_their_mean_size": 15.4}, "rev-vdW-DF2 against r²SCAN+rVV10": {"on_each_member's_sign": {"agree": 2, "disagree": 0}, "on_each_pair's_order": {"agree": 1, "disagree": 0}, "mean_difference": 0.11, "mean_absolute_difference_as_percent_of_the_mean_size": 17.1, "mean_absolute_difference_in_changes_between_members_as_percent_of_their_mean_size": 15.4}, "RPBE against r²SCAN+rVV10": {"on_each_member's_sign": {"agree": 2, "disagree": 0}, "on_each_pair's_order": {"agree": 1, "disagree": 0}, "mean_difference": 0.805, "mean_absolute_difference_as_percent_of_the_mean_size": 124.8, "mean_absolute_difference_in_changes_between_members_as_percent_of_their_mean_size": 23.1}}}, {"quantity": "the saddle's energy from the gas, in eV", "methods_and_checks": [{"for": ["Re"], "about": "Plane-wave PAW DFT on slabs in the DFT code, with no zero-point terms. A learned potential proposed the structures, r²SCAN+rVV10 converged them, and any other method is a single point on those. This sort of step missed our check against measurements. Against 4 measured apparent activation energies, of silanes with silica's OH and of water with Al–CH₃, with zero-point terms added, r²SCAN+rVV10 was off by 0.27 eV on average (31% of their mean size), and too low in 2. On the same structures the error was 0.26 eV (30%) in HSE06-D3(BJ), 0.28 eV (33%) in rev-vdW-DF2, 0.48 eV (56%) in RPBE. Of 5 differences over 0.3 eV between those cases, r²SCAN+rVV10 had the right sign in 3, and was off by 0.45 eV (55%) on average. One reference was measured in supercritical CO₂, and one is our slope through two measured rates. No barrier of a metal precursor, or on a nitride, was checked. As a rough test of energies, one molecule's ligand exchanges in r²SCAN+rVV10 released this share of a whole cycle's measured heat, which includes the film's condensation: 72% for Al₂O₃. RPBE has no dispersion term, so can put a state that dispersion binds, as it does a large adsorbed molecule, far too high. The methods' agreement is therefore also counted without it. A value “on a cluster” is a hybrid's on the slab, corrected to the named method on a cluster that is cut from it, and so isn't independent of that hybrid's."}, {"for": ["W"], "about": "Plane-wave PAW DFT on slabs in the DFT code, with no zero-point terms. A learned potential proposed the structures, r²SCAN+rVV10 converged them, and any other method is a single point on those. This sort of step missed our check against measurements. Against 4 measured apparent activation energies, of silanes with silica's OH and of water with Al–CH₃, with zero-point terms added, r²SCAN+rVV10 was off by 0.27 eV on average (31% of their mean size), and too low in 2. On the same structures the error was 0.26 eV (30%) in HSE06-D3(BJ), 0.28 eV (33%) in rev-vdW-DF2, 0.48 eV (56%) in RPBE. Of 5 differences over 0.3 eV between those cases, r²SCAN+rVV10 had the right sign in 3, and was off by 0.45 eV (55%) on average. One reference was measured in supercritical CO₂, and one is our slope through two measured rates. No barrier of a metal precursor, or on a nitride, was checked. As a rough test of energies, one molecule's ligand exchanges in r²SCAN+rVV10 released this share of a whole cycle's measured heat, which includes the film's condensation: 72% for Al₂O₃. RPBE has no dispersion term, so can put a state that dispersion binds, as it does a large adsorbed molecule, far too high. The methods' agreement is therefore also counted without it."}], "members": [{"member": "Re", "r²SCAN+rVV10": 0.2, "HSE06-D3(BJ)": 0.32, "rev-vdW-DF2": 0.41, "RPBE": 1.4, "ωB97M-V on a cluster": 0.26}, {"member": "W", "r²SCAN+rVV10": 0.35, "HSE06-D3(BJ)": 0.43, "rev-vdW-DF2": 0.58, "RPBE": 1.5, "ωB97M-V": 0.46}], "agreement": {"margin": 0.03, "all methods but RPBE and ωB97M-V on a cluster": {"on_each_member's_sign": {"agree": 2, "disagree": 0}, "on_each_pair's_order": {"agree": 1, "disagree": 0}}, "all methods": {"on_each_member's_sign": {"agree": 2, "disagree": 0}, "on_each_pair's_order": {"agree": 1, "disagree": 0}}, "HSE06-D3(BJ) against r²SCAN+rVV10": {"on_each_member's_sign": {"agree": 2, "disagree": 0}, "on_each_pair's_order": {"agree": 1, "disagree": 0}, "mean_difference": 0.1, "mean_absolute_difference_as_percent_of_the_mean_size": 36.4, "mean_absolute_difference_in_changes_between_members_as_percent_of_their_mean_size": 26.7}, "rev-vdW-DF2 against r²SCAN+rVV10": {"on_each_member's_sign": {"agree": 2, "disagree": 0}, "on_each_pair's_order": {"agree": 1, "disagree": 0}, "mean_difference": 0.22, "mean_absolute_difference_as_percent_of_the_mean_size": 80.0, "mean_absolute_difference_in_changes_between_members_as_percent_of_their_mean_size": 13.3}, "RPBE against r²SCAN+rVV10": {"on_each_member's_sign": {"agree": 2, "disagree": 0}, "on_each_pair's_order": {"agree": 1, "disagree": 0}, "mean_difference": 1.17, "mean_absolute_difference_as_percent_of_the_mean_size": 427.3, "mean_absolute_difference_in_changes_between_members_as_percent_of_their_mean_size": 33.3}}}, {"quantity": "the adsorption energy, in eV", "methods_and_checks": [{"for": ["Re"], "about": "Plane-wave PAW DFT on slabs in the DFT code, with no zero-point terms. A learned potential proposed the structures, r²SCAN+rVV10 converged them, and any other method is a single point on those. This sort of step missed our check against measurements. Against 4 measured apparent activation energies, of silanes with silica's OH and of water with Al–CH₃, with zero-point terms added, r²SCAN+rVV10 was off by 0.27 eV on average (31% of their mean size), and too low in 2. On the same structures the error was 0.26 eV (30%) in HSE06-D3(BJ), 0.28 eV (33%) in rev-vdW-DF2, 0.48 eV (56%) in RPBE. Of 5 differences over 0.3 eV between those cases, r²SCAN+rVV10 had the right sign in 3, and was off by 0.45 eV (55%) on average. One reference was measured in supercritical CO₂, and one is our slope through two measured rates. No barrier of a metal precursor, or on a nitride, was checked. As a rough test of energies, one molecule's ligand exchanges in r²SCAN+rVV10 released this share of a whole cycle's measured heat, which includes the film's condensation: 72% for Al₂O₃. RPBE has no dispersion term, so can put a state that dispersion binds, as it does a large adsorbed molecule, far too high. The methods' agreement is therefore also counted without it. A value “on a cluster” is a hybrid's on the slab, corrected to the named method on a cluster that is cut from it, and so isn't independent of that hybrid's."}, {"for": ["W"], "about": "Plane-wave PAW DFT on slabs in the DFT code, with no zero-point terms. A learned potential proposed the structures, r²SCAN+rVV10 converged them, and any other method is a single point on those. This sort of step missed our check against measurements. Against 4 measured apparent activation energies, of silanes with silica's OH and of water with Al–CH₃, with zero-point terms added, r²SCAN+rVV10 was off by 0.27 eV on average (31% of their mean size), and too low in 2. On the same structures the error was 0.26 eV (30%) in HSE06-D3(BJ), 0.28 eV (33%) in rev-vdW-DF2, 0.48 eV (56%) in RPBE. Of 5 differences over 0.3 eV between those cases, r²SCAN+rVV10 had the right sign in 3, and was off by 0.45 eV (55%) on average. One reference was measured in supercritical CO₂, and one is our slope through two measured rates. No barrier of a metal precursor, or on a nitride, was checked. As a rough test of energies, one molecule's ligand exchanges in r²SCAN+rVV10 released this share of a whole cycle's measured heat, which includes the film's condensation: 72% for Al₂O₃. RPBE has no dispersion term, so can put a state that dispersion binds, as it does a large adsorbed molecule, far too high. The methods' agreement is therefore also counted without it."}], "members": [{"member": "Re", "r²SCAN+rVV10": -0.39, "HSE06-D3(BJ)": -0.36, "rev-vdW-DF2": -0.27, "RPBE": 0.23, "ωB97M-V on a cluster": -0.35}, {"member": "W", "r²SCAN+rVV10": -0.36, "HSE06-D3(BJ)": -0.4, "rev-vdW-DF2": -0.25, "RPBE": 0.21, "ωB97M-V": -0.35}], "agreement": {"margin": 0.03, "all methods but RPBE and ωB97M-V on a cluster": {"on_each_member's_sign": {"agree": 2, "disagree": 0}, "on_each_pair's_order": {"agree": 0, "disagree": 0, "too_close_to_tell": 1}}, "all methods": {"on_each_member's_sign": {"agree": 0, "disagree": 2}, "on_each_pair's_order": {"agree": 0, "disagree": 0, "too_close_to_tell": 1}}, "HSE06-D3(BJ) against r²SCAN+rVV10": {"on_each_member's_sign": {"agree": 2, "disagree": 0}, "on_each_pair's_order": {"agree": 0, "disagree": 0, "too_close_to_tell": 1}, "mean_difference": -0.005, "mean_absolute_difference_as_percent_of_the_mean_size": 9.3, "mean_absolute_difference_in_changes_between_members_as_percent_of_their_mean_size": 233.3}, "rev-vdW-DF2 against r²SCAN+rVV10": {"on_each_member's_sign": {"agree": 2, "disagree": 0}, "on_each_pair's_order": {"agree": 0, "disagree": 0, "too_close_to_tell": 1}, "mean_difference": 0.115, "mean_absolute_difference_as_percent_of_the_mean_size": 30.7, "mean_absolute_difference_in_changes_between_members_as_percent_of_their_mean_size": 33.3}, "RPBE against r²SCAN+rVV10": {"on_each_member's_sign": {"agree": 0, "disagree": 2}, "on_each_pair's_order": {"agree": 0, "disagree": 0, "too_close_to_tell": 1}, "mean_difference": 0.595, "mean_absolute_difference_as_percent_of_the_mean_size": 158.7, "mean_absolute_difference_in_changes_between_members_as_percent_of_their_mean_size": 166.7}}}, {"quantity": "the reaction energy, in eV", "methods_and_checks": [{"for": ["Re"], "about": "Plane-wave PAW DFT on slabs in the DFT code, with no zero-point terms. A learned potential proposed the structures, r²SCAN+rVV10 converged them, and any other method is a single point on those. This sort of step missed our check against measurements. Against 4 measured apparent activation energies, of silanes with silica's OH and of water with Al–CH₃, with zero-point terms added, r²SCAN+rVV10 was off by 0.27 eV on average (31% of their mean size), and too low in 2. On the same structures the error was 0.26 eV (30%) in HSE06-D3(BJ), 0.28 eV (33%) in rev-vdW-DF2, 0.48 eV (56%) in RPBE. Of 5 differences over 0.3 eV between those cases, r²SCAN+rVV10 had the right sign in 3, and was off by 0.45 eV (55%) on average. One reference was measured in supercritical CO₂, and one is our slope through two measured rates. No barrier of a metal precursor, or on a nitride, was checked. As a rough test of energies, one molecule's ligand exchanges in r²SCAN+rVV10 released this share of a whole cycle's measured heat, which includes the film's condensation: 72% for Al₂O₃. RPBE has no dispersion term, so can put a state that dispersion binds, as it does a large adsorbed molecule, far too high. The methods' agreement is therefore also counted without it. A value “on a cluster” is a hybrid's on the slab, corrected to the named method on a cluster that is cut from it, and so isn't independent of that hybrid's."}, {"for": ["W"], "about": "Plane-wave PAW DFT on slabs in the DFT code, with no zero-point terms. A learned potential proposed the structures, r²SCAN+rVV10 converged them, and any other method is a single point on those. This sort of step missed our check against measurements. Against 4 measured apparent activation energies, of silanes with silica's OH and of water with Al–CH₃, with zero-point terms added, r²SCAN+rVV10 was off by 0.27 eV on average (31% of their mean size), and too low in 2. On the same structures the error was 0.26 eV (30%) in HSE06-D3(BJ), 0.28 eV (33%) in rev-vdW-DF2, 0.48 eV (56%) in RPBE. Of 5 differences over 0.3 eV between those cases, r²SCAN+rVV10 had the right sign in 3, and was off by 0.45 eV (55%) on average. One reference was measured in supercritical CO₂, and one is our slope through two measured rates. No barrier of a metal precursor, or on a nitride, was checked. As a rough test of energies, one molecule's ligand exchanges in r²SCAN+rVV10 released this share of a whole cycle's measured heat, which includes the film's condensation: 72% for Al₂O₃. RPBE has no dispersion term, so can put a state that dispersion binds, as it does a large adsorbed molecule, far too high. The methods' agreement is therefore also counted without it."}], "members": [{"member": "Re", "r²SCAN+rVV10": -0.41, "HSE06-D3(BJ)": -0.59, "rev-vdW-DF2": -0.35, "RPBE": -0.07}, {"member": "W", "r²SCAN+rVV10": -0.17, "HSE06-D3(BJ)": -0.37, "rev-vdW-DF2": -0.13, "RPBE": 0.11, "ωB97M-V": -0.21}], "agreement": {"margin": 0.03, "all methods but RPBE": {"on_each_member's_sign": {"agree": 2, "disagree": 0}, "on_each_pair's_order": {"agree": 1, "disagree": 0}}, "all methods": {"on_each_member's_sign": {"agree": 1, "disagree": 1}, "on_each_pair's_order": {"agree": 1, "disagree": 0}}, "HSE06-D3(BJ) against r²SCAN+rVV10": {"on_each_member's_sign": {"agree": 2, "disagree": 0}, "on_each_pair's_order": {"agree": 1, "disagree": 0}, "mean_difference": -0.19, "mean_absolute_difference_as_percent_of_the_mean_size": 65.5, "mean_absolute_difference_in_changes_between_members_as_percent_of_their_mean_size": 8.3}, "rev-vdW-DF2 against r²SCAN+rVV10": {"on_each_member's_sign": {"agree": 2, "disagree": 0}, "on_each_pair's_order": {"agree": 1, "disagree": 0}, "mean_difference": 0.05, "mean_absolute_difference_as_percent_of_the_mean_size": 17.2, "mean_absolute_difference_in_changes_between_members_as_percent_of_their_mean_size": 8.3}, "RPBE against r²SCAN+rVV10": {"on_each_member's_sign": {"agree": 1, "disagree": 1}, "on_each_pair's_order": {"agree": 1, "disagree": 0}, "mean_difference": 0.31, "mean_absolute_difference_as_percent_of_the_mean_size": 106.9, "mean_absolute_difference_in_changes_between_members_as_percent_of_their_mean_size": 25.0}}}]}